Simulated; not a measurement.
{"formula": "C28H24Cu2N6O12", "space_group": "P-1", "property": "orbital make-up of the electronic states", "method": {"name": "r²SCAN+rVV10, with Löwdin's projections of the states", "program": "our DFT code", "known_error": "In our tests on 61 crystals, our DFT code and VASP agreed within 0.05 eV on a centre and 1 point on a share nine times in ten, but another choice of orbitals often changes a share by 10 to 60% of itself, and typically moves a centre by 0.1 eV, or by 0.3 for an early metal's d and 0.7 for a metal's p."}, "notes": ["Our DFT code projects the states on free atoms' orbitals, made orthogonal by Löwdin's method, and our own script averages over energy, so counts and shares are approximate.", "A shell's centre is the mean energy of the middle 80% of its filled states, over all its element's atoms, and its marks are the means around their 10% and 90% points. Its count includes its share of the bonds, so a formally empty shell has one too.", "What a shell has below the lowest energy that is counted, as in the 2s bands of N, O and F, is left out, so its count can be short.", "Energies are from the valence-band top, and states are counted down to −12 eV. A shell may have gaps between its marks, so its centre is a mean and needn't be a level. Weight in a distant band can pull a mark far out, and the centre too.", "The shares of the highest filled and the lowest empty state are means over any states that are degenerate with them. Those within 0.3 eV can differ, since a flatter band nearby can outweigh that state.", "The rest of the states lies in shells that aren't named, such as most elements' outer s, or in no orbital, as between the atoms. Most metals' empty p shells aren't projected on, so their neighbours' counts and shares take in part of that weight.", "The remaining notes are on the crystal's structure and ground state.", "Without a U, the gap in r²SCAN+rVV10 of a compound with moments on an open d shell can be several times too narrow.", "r²SCAN+rVV10 can choose the wrong magnetic order, or give one to a crystal that really has none."], "caution": "The crystal's structure or ground state is in some doubt; see the notes after the results.", "structure": {"cell": {"a": 6.66, "b": 10.282, "c": 10.766, "alpha": 69.32, "beta": 80.74, "gamma": 76.44}, "sites": [["N", "2i", 0.0272, 0.1984, 0.2392], ["N", "2i", 0.2304, 0.5832, 0.1889], ["N", "2i", 0.4231, 0.3295, 0.3262], ["H", "2i", 0.0043, 0.076, 0.8942], ["H", "2i", 0.0035, 0.8779, 0.3473], ["H", "2i", 0.0756, 0.6923, 0.5747], ["H", "2i", 0.1351, 0.7308, 0.0104], ["H", "2i", 0.1805, 0.57, 0.9085], ["H", "2i", 0.237, 0.4496, 0.7054], ["H", "2i", 0.3201, 0.4145, 0.9196], ["H", "2i", 0.361, 0.0098, 0.8945], ["H", "2i", 0.3755, 0.9506, 0.4239], ["H", "2i", 0.3756, 0.983, 0.136], ["H", "2i", 0.4048, 0.8643, 0.6707], ["H", "2i", 0.4423, 0.2084, 0.7083], ["Cu", "2i", 0.3526, 0.4123, 0.1372], ["C", "2i", 0.0611, 0.82, 0.17], ["C", "2i", 0.0649, 0.7942, 0.3042], ["C", "2i", 0.1418, 0.7112, 0.1155], ["C", "2i", 0.1508, 0.6574, 0.3847], ["C", "2i", 0.1511, 0.6154, 0.5259], ["C", "2i", 0.2373, 0.5566, 0.3207], ["C", "2i", 0.2396, 0.4817, 0.5979], ["C", "2i", 0.3351, 0.4183, 0.3954], ["C", "2i", 0.3373, 0.3796, 0.5342], ["C", "2i", 0.4349, 0.1852, 0.0242], ["C", "2i", 0.4385, 0.2415, 0.6011], ["C", "2i", 0.4643, 0.8462, 0.4715], ["C", "2i", 0.4761, 0.7986, 0.6097], ["C", "2i", 0.4934, 0.026, 0.0583], ["O", "2i", 0.0141, 0.3333, 0.1887], ["O", "2i", 0.0318, 0.8652, 0.823], ["O", "2i", 0.0979, 0.1353, 0.3491], ["O", "2i", 0.307, 0.5025, 0.9454], ["O", "2i", 0.3653, 0.2615, 0.9149], ["O", "2i", 0.4615, 0.2298, 0.1158]], "relaxed_in": "r²SCAN+rVV10", "starting_structure": "a measured one from the Crystallography Open Database"}, "values": {"filled_shells": {"N 2p": {"electrons_per_atom": 3.0, "centre_eV": -5.87, "lower_mark_eV": -9.8, "upper_mark_eV": -2.0}, "H 1s": {"electrons_per_atom": 0.6, "centre_eV": -6.08, "lower_mark_eV": -9.9, "upper_mark_eV": -3.3}, "Cu 3d": {"electrons_per_atom": 9.2, "centre_eV": -2.01, "lower_mark_eV": -4.4, "upper_mark_eV": -0.6}, "C 2p": {"electrons_per_atom": 2.7, "centre_eV": -5.25, "lower_mark_eV": -9.7, "upper_mark_eV": -1.6}, "O 2p": {"electrons_per_atom": 4.7, "centre_eV": -3.67, "lower_mark_eV": -8.2, "upper_mark_eV": -0.8}}, "shares_within_0.3_eV_of_the_valence_band_top_percent": {"O 2p": 45, "Cu 3d": 33, "N 2p": 11, "C 2p": 5, "H 1s": 1, "the rest": 6}, "shares_within_0.3_eV_of_the_conduction_band_bottom_percent": {"Cu 3d": 60, "O 2p": 13, "N 2p": 13, "C 2p": 4, "H 1s": 1, "the rest": 9}, "shares_of_the_highest_filled_state_percent": {"O 2p": 39, "Cu 3d": 32, "N 2p": 14, "C 2p": 7, "H 1s": 1, "the rest": 7}, "shares_of_the_lowest_empty_state_percent": {"Cu 3d": 60, "O 2p": 13, "N 2p": 13, "C 2p": 4, "H 1s": 1, "the rest": 9}}, "ground_state": {"method": "r²SCAN+rVV10", "program": "our DFT code", "energy_above_hull_meV_per_atom": 300, "magnetic_order": "antiferromagnetic", "kind_of_order_is_decided_in_this_method": false}, "notes_on_the_results": {"notes": ["The remaining notes are on the crystal's structure and ground state.", "Its volume ends 5% smaller than in the measured structure from which it began. The calculation leaves out thermal and zero-point expansion.", "The magnetic order is undecided, since the lowest states are too close to rank with confidence.", "The gap depends on the order: in r²SCAN+rVV10 and on the same k-points, another state, with a net moment of 1.0 μB per formula unit, has a gap that is 0.07 eV narrower."]}, "run_times": {"this_property": ["Our DFT code, r²SCAN+rVV10 single point with density of states (72 atoms, 36 k-points, 324-point k-mesh for the density of states, spin-polarised): 19 min on 16 vCPUs (Intel Xeon)."]}}